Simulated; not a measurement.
{"series": "XPS lines: F in place of the O on the dangling bonds in a stack of amorphous Al₂O₃ on monolayer MoS₂", "what_changes": "the site. The atom with the hole differs too, as each member says", "about": "These values are gathered from the members' own records, and the series may have further members that aren't given here. A pair of members is compared in the methods that have both. The methods disagree on it if two put it in opposite orders, each by more than any stated margin, and it's otherwise too close to tell if one is within that margin. Signs are counted likewise. A percentage is null where the mean size is within the margin. Agreement between methods doesn't show that they're right.", "quantities": [{"quantity": "the change that the defect makes in an atom's Al 2p binding energy, in eV, with the defect in charge 0", "methods_and_checks": ["XPS binding energies by ΔSCF in VASP 6.6.1, with plane waves to 420 eV and PAW potentials, in the screened hybrid HSE06, the meta-GGA r²SCAN and the GGA PBEsol, each self-consistent. A binding energy is the total energy with one core electron taken from one atom, less the ground state's, with the atoms held. The valence electrons relax about the hole. The hole is spherical and has no spin, and the other core electrons are frozen, so there are no multiplets, spin–orbit splittings, satellites or widths. The structures were relaxed beforehand in our DFT code's HSE06 with D3(BJ). The runs have the one k-point (¼, ¼, ¼). The electron leaves the cell, and the hole's periodic images are removed by this study's own solution of Komsa and Pasquarello's model, with the layers' calculated optical permittivities. That leaves a lone hole at its nearest interface, with the thick layer on each side going on for ever, and with any layer of under 8.5 Å between them as it is. No layer has free carriers. That model has 0.9 Å of vacuum on each side of the monolayer, which best fitted the calculated potential about holes in such stacks. The defect has the lowest form that a search found near its site, from starts that were built by rule or proposed by learned potentials. It's named as it was built, and its bonds show what it became. Only a few of the added and near atoms have a hole. Most near ones were picked for a bond to an added atom or for the largest change of their potential in our DFT code, so they aren't typical. Each charge has the spin that a search for lower electronic states found in our DFT code, and keeps it with the hole. Of the charges that stayed at the defect, those given are up to three that HSE06 has lowest as the Fermi level crosses the gap of monolayer MoS₂, with the one at its top, and the neutral one of a bare O vacancy. None under −4 was tried, and those over +4 only for some impurities and added protons. The defect's own images are removed by that model too, with static permittivities, and its cell is lined up with the clean stack at the far atoms. Each binding energy is calculated as a difference from the same line in a gas, and put on an absolute scale by the measured Al 2p at 79.33 eV in Al(C₅H₇O₂)₃ (as given in Schaaf, Lawrence Berkeley Laboratory preprint LBL-4176, 1975, on an old scale that is probably about 0.2 eV low). A shift uses no measured value. The valence edge of monolayer MoS₂ is the lone sheet's, at the layer's middle in the clean stack, in each functional's own bands, and a crystal's includes spin–orbit coupling. Its distance from this cell's last filled level is our DFT code's, with r²SCAN's for PBEsol. A measurement from the Fermi level is higher by that level's height over the edge. Against measurements, this study's HSE06 values (r²SCAN's at metals) were off on average by 0.32 eV (28.4%) in 55 shifts of atoms at interfaces or defects (with the right sign in 50 of the 51 of 0.3 eV or more), 0.33 eV (12.1%) in 16 shifts between layers (with the right sign in 16 of the 16 of 0.3 eV or more) and 0.42 eV (42% of a typical shift of 1 eV) in 38 lines counted from another element's or from a metal's Fermi level. Our marks are 25% with nine right signs in ten for each of the first two groups, and 0.5 eV for the third. By those, the first misses. Without GeO₂'s values, whose miss led us to change Ge's PAW file, the first group was 0.29 eV (26.6%) off, and the first misses. 49 more measured values have no calculated one. A measured peak's assignment to a bonding is itself often inferred, and some were measured on another shell, as Ga's and Ge's 3d. As a test of the frozen core, HSE06's shifts between gas molecules were set against all-electron ΔSCF in PySCF: Al 2p was, on average over 2 shifts, 0.15 eV (12%) off. Each value is one atom's, in one small model, and atoms of one bonding differ by a few tenths of an eV in a glass. The core is frozen but for the hole."], "members": [{"member": "a dangling bond on O, backed by one Al, with F in place of the O (built at H207 and O132), 0.8 Å into the amorphous Al₂O₃ from interface 2: Al69, bonded to the added F, with bonds to three O and one F", "HSE06": 0.25, "r²SCAN": 0.23, "PBEsol": 0.21}, {"member": "a dangling bond on O, backed by two Al, with F in place of the O (built at H210 and O123), 2.0 Å into the amorphous Al₂O₃ from interface 2: Al53, bonded to the added F, with bonds to three O and one F", "HSE06": 0.3, "r²SCAN": 0.3, "PBEsol": 0.28}, {"member": "a dangling bond on O, backed by two Al, with F in place of the O (built at H210 and O123), 2.0 Å into the amorphous Al₂O₃ from interface 2: Al55, bonded to the added F, with bonds to four O and one F", "HSE06": 0.28, "r²SCAN": 0.27, "PBEsol": 0.26}], "agreement": {"margin": 0.1, "all methods": {"on_each_member's_sign": {"agree": 3, "disagree": 0}, "on_each_pair's_order": {"agree": 0, "disagree": 0, "too_close_to_tell": 3}}, "r²SCAN against HSE06": {"on_each_member's_sign": {"agree": 3, "disagree": 0}, "on_each_pair's_order": {"agree": 0, "disagree": 0, "too_close_to_tell": 3}, "mean_difference": -0.01, "mean_absolute_difference_as_percent_of_the_mean_size": 3.6, "mean_absolute_difference_in_changes_between_members_as_percent_of_their_mean_size": null}, "PBEsol against HSE06": {"on_each_member's_sign": {"agree": 3, "disagree": 0}, "on_each_pair's_order": {"agree": 0, "disagree": 0, "too_close_to_tell": 3}, "mean_difference": -0.0267, "mean_absolute_difference_as_percent_of_the_mean_size": 9.6, "mean_absolute_difference_in_changes_between_members_as_percent_of_their_mean_size": null}}}, {"quantity": "the added atom's F 1s binding energy from the valence edge of monolayer MoS₂, in eV, with the defect in charge 0", "methods_and_checks": ["XPS binding energies by ΔSCF in VASP 6.6.1, with plane waves to 420 eV and PAW potentials, in the screened hybrid HSE06, the meta-GGA r²SCAN and the GGA PBEsol, each self-consistent. A binding energy is the total energy with one core electron taken from one atom, less the ground state's, with the atoms held. The valence electrons relax about the hole. The hole is spherical and has no spin, and the other core electrons are frozen, so there are no multiplets, spin–orbit splittings, satellites or widths. The structures were relaxed beforehand in our DFT code's HSE06 with D3(BJ). The runs have the one k-point (¼, ¼, ¼). The electron leaves the cell, and the hole's periodic images are removed by this study's own solution of Komsa and Pasquarello's model, with the layers' calculated optical permittivities. That leaves a lone hole at its nearest interface, with the thick layer on each side going on for ever, and with any layer of under 8.5 Å between them as it is. No layer has free carriers. That model has 0.9 Å of vacuum on each side of the monolayer, which best fitted the calculated potential about holes in such stacks. The defect has the lowest form that a search found near its site, from starts that were built by rule or proposed by learned potentials. It's named as it was built, and its bonds show what it became. Only a few of the added and near atoms have a hole. Most near ones were picked for a bond to an added atom or for the largest change of their potential in our DFT code, so they aren't typical. Each charge has the spin that a search for lower electronic states found in our DFT code, and keeps it with the hole. Of the charges that stayed at the defect, those given are up to three that HSE06 has lowest as the Fermi level crosses the gap of monolayer MoS₂, with the one at its top, and the neutral one of a bare O vacancy. None under −4 was tried, and those over +4 only for some impurities and added protons. The defect's own images are removed by that model too, with static permittivities, and its cell is lined up with the clean stack at the far atoms. Each binding energy is calculated as a difference from the same line in a gas, and put on an absolute scale by the measured F 1s at 694.23 eV in HF (as given in Huang, J. Chem. Theory Comput., 20, 7990, 2024). A shift uses no measured value. The valence edge of monolayer MoS₂ is the lone sheet's, at the layer's middle in the clean stack, in each functional's own bands, and a crystal's includes spin–orbit coupling. Its distance from this cell's last filled level is our DFT code's, with r²SCAN's for PBEsol. A measurement from the Fermi level is higher by that level's height over the edge. Against measurements, this study's HSE06 values (r²SCAN's at metals) were off on average by 0.32 eV (28.4%) in 55 shifts of atoms at interfaces or defects (with the right sign in 50 of the 51 of 0.3 eV or more), 0.33 eV (12.1%) in 16 shifts between layers (with the right sign in 16 of the 16 of 0.3 eV or more) and 0.42 eV (42% of a typical shift of 1 eV) in 38 lines counted from another element's or from a metal's Fermi level. Our marks are 25% with nine right signs in ten for each of the first two groups, and 0.5 eV for the third. By those, the first misses. Without GeO₂'s values, whose miss led us to change Ge's PAW file, the first group was 0.29 eV (26.6%) off, and the first misses. 49 more measured values have no calculated one. A measured peak's assignment to a bonding is itself often inferred, and some were measured on another shell, as Ga's and Ge's 3d. As a test of the frozen core, HSE06's shifts between gas molecules were set against all-electron ΔSCF in PySCF: F 1s was, on average over 9 shifts, 0.05 eV (3%) off, mostly too large. Each value is one atom's, in one small model, and atoms of one bonding differ by a few tenths of an eV in a glass. The core is frozen but for the hole."], "members": [{"member": "a dangling bond on O, backed by one Al, with F in place of the O (built at H207 and O132), 0.8 Å into the amorphous Al₂O₃ from interface 2: F211, added, with bonds to one Al", "HSE06": 683.44, "r²SCAN": 683.84, "PBEsol": 683.97}, {"member": "a dangling bond on O, backed by two Al, with F in place of the O (built at H210 and O123), 2.0 Å into the amorphous Al₂O₃ from interface 2: F211, added, with bonds to two Al", "HSE06": 684.46, "r²SCAN": 684.87, "PBEsol": 684.97}], "agreement": {"margin": 0.1, "all methods": {"on_each_member's_sign": {"agree": 2, "disagree": 0}, "on_each_pair's_order": {"agree": 1, "disagree": 0}}, "r²SCAN against HSE06": {"on_each_member's_sign": {"agree": 2, "disagree": 0}, "on_each_pair's_order": {"agree": 1, "disagree": 0}, "mean_difference": 0.405, "mean_absolute_difference_as_percent_of_the_mean_size": 0.1, "mean_absolute_difference_in_changes_between_members_as_percent_of_their_mean_size": 1.0}, "PBEsol against HSE06": {"on_each_member's_sign": {"agree": 2, "disagree": 0}, "on_each_pair's_order": {"agree": 1, "disagree": 0}, "mean_difference": 0.52, "mean_absolute_difference_as_percent_of_the_mean_size": 0.1, "mean_absolute_difference_in_changes_between_members_as_percent_of_their_mean_size": 2.0}}}, {"quantity": "the change that the defect makes in an atom's O 1s binding energy, in eV, with the defect in charge 0", "methods_and_checks": ["XPS binding energies by ΔSCF in VASP 6.6.1, with plane waves to 420 eV and PAW potentials, in the screened hybrid HSE06, the meta-GGA r²SCAN and the GGA PBEsol, each self-consistent. A binding energy is the total energy with one core electron taken from one atom, less the ground state's, with the atoms held. The valence electrons relax about the hole. The hole is spherical and has no spin, and the other core electrons are frozen, so there are no multiplets, spin–orbit splittings, satellites or widths. The structures were relaxed beforehand in our DFT code's HSE06 with D3(BJ). The runs have the one k-point (¼, ¼, ¼). The electron leaves the cell, and the hole's periodic images are removed by this study's own solution of Komsa and Pasquarello's model, with the layers' calculated optical permittivities. That leaves a lone hole at its nearest interface, with the thick layer on each side going on for ever, and with any layer of under 8.5 Å between them as it is. No layer has free carriers. That model has 0.9 Å of vacuum on each side of the monolayer, which best fitted the calculated potential about holes in such stacks. The defect has the lowest form that a search found near its site, from starts that were built by rule or proposed by learned potentials. It's named as it was built, and its bonds show what it became. Only a few of the added and near atoms have a hole. Most near ones were picked for a bond to an added atom or for the largest change of their potential in our DFT code, so they aren't typical. Each charge has the spin that a search for lower electronic states found in our DFT code, and keeps it with the hole. Of the charges that stayed at the defect, those given are up to three that HSE06 has lowest as the Fermi level crosses the gap of monolayer MoS₂, with the one at its top, and the neutral one of a bare O vacancy. None under −4 was tried, and those over +4 only for some impurities and added protons. The defect's own images are removed by that model too, with static permittivities, and its cell is lined up with the clean stack at the far atoms. Each binding energy is calculated as a difference from the same line in a gas, and put on an absolute scale by the measured O 1s at 539.9 eV in H₂O (as given in Huang, J. Chem. Theory Comput., 20, 7990, 2024). A shift uses no measured value. The valence edge of monolayer MoS₂ is the lone sheet's, at the layer's middle in the clean stack, in each functional's own bands, and a crystal's includes spin–orbit coupling. Its distance from this cell's last filled level is our DFT code's, with r²SCAN's for PBEsol. A measurement from the Fermi level is higher by that level's height over the edge. Against measurements, this study's HSE06 values (r²SCAN's at metals) were off on average by 0.32 eV (28.4%) in 55 shifts of atoms at interfaces or defects (with the right sign in 50 of the 51 of 0.3 eV or more), 0.33 eV (12.1%) in 16 shifts between layers (with the right sign in 16 of the 16 of 0.3 eV or more) and 0.42 eV (42% of a typical shift of 1 eV) in 38 lines counted from another element's or from a metal's Fermi level. Our marks are 25% with nine right signs in ten for each of the first two groups, and 0.5 eV for the third. By those, the first misses. Without GeO₂'s values, whose miss led us to change Ge's PAW file, the first group was 0.29 eV (26.6%) off, and the first misses. 49 more measured values have no calculated one. A measured peak's assignment to a bonding is itself often inferred, and some were measured on another shell, as Ga's and Ge's 3d. Of the shifts in the first two groups, O's 12 were 0.50 eV (32.1%) off. As a test of the frozen core, HSE06's shifts between gas molecules were set against all-electron ΔSCF in PySCF: O 1s was, on average over 15 shifts, 0.02 eV (1%) off. Each value is one atom's, in one small model, and atoms of one bonding differ by a few tenths of an eV in a glass. The core is frozen but for the hole."], "members": [{"member": "a dangling bond on O, backed by one Al, with F in place of the O (built at H207 and O132), 0.8 Å into the amorphous Al₂O₃ from interface 2: O164, 3.0 Å from the defect's centre, with bonds to two Al and one H", "HSE06": 0.58, "r²SCAN": 0.58, "PBEsol": 0.56}, {"member": "a dangling bond on O, backed by two Al, with F in place of the O (built at H210 and O123), 2.0 Å into the amorphous Al₂O₃ from interface 2: O189, 2.6 Å from the defect's centre, with bonds to three Al", "HSE06": 0.15, "r²SCAN": 0.14, "PBEsol": 0.14}], "agreement": {"margin": 0.1, "all methods": {"on_each_member's_sign": {"agree": 2, "disagree": 0}, "on_each_pair's_order": {"agree": 1, "disagree": 0}}, "r²SCAN against HSE06": {"on_each_member's_sign": {"agree": 2, "disagree": 0}, "on_each_pair's_order": {"agree": 1, "disagree": 0}, "mean_difference": -0.005, "mean_absolute_difference_as_percent_of_the_mean_size": 1.4, "mean_absolute_difference_in_changes_between_members_as_percent_of_their_mean_size": 2.3}, "PBEsol against HSE06": {"on_each_member's_sign": {"agree": 2, "disagree": 0}, "on_each_pair's_order": {"agree": 1, "disagree": 0}, "mean_difference": -0.015, "mean_absolute_difference_as_percent_of_the_mean_size": 4.1, "mean_absolute_difference_in_changes_between_members_as_percent_of_their_mean_size": 2.3}}}]}